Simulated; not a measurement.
{"material": "A free film of polar orthorhombic (Pca2₁) HfO2 with (111) faces, 6 layers of cations thick, in a 1×2 cell, at its crystal's own lattice, with 2 × (OH⁻ added on the polarisation's positive face and H⁺ added on its negative one) in the cell, doped with 1 × (2 Al for Hf and 1 O vacancy) in the cell", "series": ["A free film of HfO2, 6 layers of cations thick, with 8 in each, at its crystal's own lattice, doped with 1 × (2 Al for Hf and 1 O vacancy) in the cell. What changes is the phase and its face.", "A free film of polar orthorhombic (Pca2₁) HfO2 with (111) faces, 6 layers of cations thick, in a 1×2 cell, at its crystal's own lattice, with 2 × (OH⁻ added on the polarisation's positive face and H⁺ added on its negative one) in the cell, doped with 1 × (a dopant's neutral group) in the cell. What changes is the dopant.", "A free film of a compound in the phase polar orthorhombic (Pca2₁) with (111) faces, 6 layers of cations thick, in a 1×2 cell, at its crystal's own lattice, with 2 × (OH⁻ added on the polarisation's positive face and H⁺ added on its negative one) in the cell, doped with 1 × (2 Al for the host's cation and 1 O vacancy) in the cell. What changes is the compound."], "method": "Plane-wave PAW DFT in VASP 6.6.1, with static nuclei and a 600 eV cutoff, on a neutral periodic film of Hf46Al2O97H4 with 14 Å of vacuum and a dipole correction. It was cut from the crystal's r²SCAN+rVV10 structure (indexed on a cell of 5.225, 5.015 and 5.038 Å at 90.0°, 90.0° and 90.0°), with a face of 7.108 × 14.484 Å at 60.8°. Energies are on a 1×1 k-mesh that is shifted off Γ. Levels are on a 2×1 one with Γ, which can miss a band's edge, and so are HSE06's energies, as differences from r²SCAN+rVV10's. One-shot HSE06 is HSE06's energy and levels on r²SCAN+rVV10's orbitals, without self-consistency. There is no vibrational energy, substrate or electrode. The cell has 48 cation sites, 8 in each layer, so the dopants aren't dilute. At each depth the learned potential PET-MAD, with an electrostatic term of ours, searched their sites and surroundings, from the undoped film's r²SCAN+rVV10 structure. The dopants stay in the named layers of cations, or for an anion beside them, and anything that only balances their charge may lie about a layer further. The middle is only 2 layers under a face's, so it isn't the bulk. It is both central layers, which dopants may share, so the sign of the vacuum's step there can depend on which the search took. The faces' water and hydroxyls start as in the undoped film. Their protons may move, and their O may be replaced or taken, but they weren't otherwise searched again. A vacancy is the undoped film's site that ends empty, so one at an adsorbed water's or hydroxyl's place means that this has filled the vacancy in the lattice. r²SCAN+rVV10 relaxed the lowest few, with every atom free and steps from PET-MAD, and the other functionals' values are single points on the lowest that keeps the phase, or failing that the lowest. For the solution energy the undoped film takes up 2 cations of corundum and gives off 2 cations of monoclinic HfO2. By our own mark, a doped film keeps its phase if the bonds of the half of its cations that lie furthest from the dopants are, as vectors, within 0.16 Å of the undoped film's on average.", "known_errors": ["r²SCAN+rVV10's segregation energies, against 4 estimated from annealed surfaces (Y in ZrO2 and Al2O3, Ca in MgO and Mg in Al2O3): 143% off on average (our mark is 50%), and 3 are too large in size; 4 of 4 have the right sign. This missed our marks. Their trends across dopants, and the solution energies, are unchecked.", "The crystals' ionisation energies in HSE06, one-shot or self-consistent, against 9 from photoemission on oxides and GaN: 7% off on average (our mark is 10%), and 3 are too large in size; the changes between them are 71% off (mark 50%), and 24 of 27 go the right way. This missed our marks.", "A search with twice the effort, from another seed, found a lower form, by over 0.05 eV a cell, in 3 of 35 of the dopants' depths that keep their phase. The largest gain was 1.05 eV a cell, or 70% of their mean solution energy.", "With hydrogen on the faces, the levels depend on which of several nearly tied arrangements is lowest. In 33 of our first 94 watered films with several forms, those within 0.1 eV of each other differed by over 0.5 eV in the vacuum's step, and by up to 1.9 eV, or 30% of an ionisation energy.", "In PBEsol, Quantum ESPRESSO's energies for each area differ from VASP's by 1.1% on average, in 82 of our bare films.", "On average over the 348 of our bare HfO2 films that had both, one-shot HSE06 differs from self-consistent HSE06 by 0.3% in the energy for each area, +0.05 eV (+0.6%) in the ionisation energy and +0.13 eV (+2.5%) in the gap.", "Another code, our DFT code, with its own PAW files, puts the polar, antipolar and tetragonal crystals' r²SCAN+rVV10 energies over the monoclinic's within 2.1 meV per cation of VASP's, and within 3.5%.", "A dopant's own empty level may be further off. One-shot gaps are wider than self-consistent ones by 10% in TiO2, 32% in CeO2, and within 5% of them in our other compounds that had both.", "A doped film often has several nearly tied forms, and which is lowest can change the vacuum's step by 1 eV, or as much as its whole size."], "doubts": ["Some of these results are doubtful; see the notes after them."], "thickness_at_the_crystal's_density_nm": 1.76, "the_polarisation's_positive_face": "bottom", "segregation_energy_eV_per_Al": {"about": "The film's energy with the dopants there, over that with them in its middle.", "in the top layer": {"r²SCAN+rVV10": -1.167, "r²SCAN": -1.113, "PBEsol": -1.023, "LDA": -1.123, "one-shot HSE06": -1.113, "methods_agree_on_the_sign": "yes"}, "in the bottom layer": {"r²SCAN+rVV10": -1.35, "r²SCAN": -1.331, "PBEsol": -1.201, "LDA": -1.246, "one-shot HSE06": -1.401, "methods_agree_on_the_sign": "yes"}}, "about_the_edges": "Against the vacuum beside each face. The film's own edges are its last filled and first empty levels, wherever in the film they lie.", "the_undoped_film's_own_edges_eV": {"r²SCAN+rVV10": {"top": {"ionisation_energy": 6.14, "electron_affinity": 1.58}, "bottom": {"ionisation_energy": 6.51, "electron_affinity": 1.95}, "gap": 4.56}, "one-shot HSE06": {"top": {"ionisation_energy": 6.89, "electron_affinity": 1.14}, "bottom": {"ionisation_energy": 7.26, "electron_affinity": 1.51}, "gap": 5.75}}, "about_the_sites": "Coordinations are Hoppe's effective ones, with their weighted bond lengths, and charges are Bader's. A vacancy's place is the undoped film's O site that is left over when the others are paired with the doped film's anions. Those often move so that two or more sites share the vacancy, and another of them, a few Å away, could then as well have been given.", "with_the_dopants": {"in the top layer": {"search": "PET-MAD relaxed 1384 starts, of which 0 left the phase, and r²SCAN+rVV10 relaxed 6. Of PET-MAD's starts, 8 came from the forms that like dopants or hosts take. The others ended +0.21, +0.29, +0.30, +0.30 and +0.34 eV from this one.", "r²SCAN+rVV10_change_in_the_bonds_far_from_them_A": 0.0, "that_change_in_each_layer_from_the_top_A": [0.38, 0.06, 0.01, 0.0, 0.0, 0.0], "solution_energy_eV_per_Al": {"r²SCAN+rVV10": 0.532, "r²SCAN": 0.488, "PBEsol": 0.473, "LDA": 0.561, "one-shot HSE06": 0.458, "methods_agree_on_the_sign": "yes"}, "change_from_the_undoped_film_in_the_top's_vacuum_over_the_bottom's_eV": {"r²SCAN+rVV10": 0.1, "r²SCAN": 0.1, "PBEsol": 0.1, "LDA": 0.1}, "the_film's_own_edges_eV": {"r²SCAN+rVV10": {"top": {"ionisation_energy": 6.23, "electron_affinity": 1.81}, "bottom": {"ionisation_energy": 6.51, "electron_affinity": 2.08}, "gap": 4.43}, "one-shot HSE06": {"top": {"ionisation_energy": 6.99, "electron_affinity": 1.42}, "bottom": {"ionisation_energy": 7.26, "electron_affinity": 1.7}, "gap": 5.56}}, "r²SCAN+rVV10_sites": [{"what": "Al", "depth_under_the_top_layer_A": 0.27, "coordination": 4.8, "bond_A": 1.872, "bader_charge_e": 2.5}, {"what": "Al", "depth_under_the_top_layer_A": -0.15, "distances_to_those_before_A": [3.07], "coordination": 4.0, "bond_A": 1.803, "bader_charge_e": 2.48}, {"what": "O vacancy", "depth_under_the_top_layer_A": -1.36, "distances_to_those_before_A": [2.49, 4.03]}]}, "in the middle": {"search": "PET-MAD relaxed 924 starts, of which 0 left the phase, and r²SCAN+rVV10 relaxed 5. Of PET-MAD's starts, 4 came from the forms that like dopants or hosts take. The others ended +0.03, +0.22, +0.31 and +0.32 eV from this one.", "r²SCAN+rVV10_change_in_the_bonds_far_from_them_A": 0.02, "that_change_in_each_layer_from_the_top_A": [0.01, 0.02, 0.07, 0.28, 0.13, 0.04], "solution_energy_eV_per_Al": {"r²SCAN+rVV10": 1.699, "r²SCAN": 1.602, "PBEsol": 1.496, "LDA": 1.683, "one-shot HSE06": 1.571, "methods_agree_on_the_sign": "yes"}, "change_from_the_undoped_film_in_the_top's_vacuum_over_the_bottom's_eV": {"r²SCAN+rVV10": -0.08, "r²SCAN": -0.08, "PBEsol": -0.07, "LDA": -0.07}, "the_film's_own_edges_eV": {"r²SCAN+rVV10": {"top": {"ionisation_energy": 6.02, "electron_affinity": 1.66}, "bottom": {"ionisation_energy": 6.47, "electron_affinity": 2.1}, "gap": 4.36}, "one-shot HSE06": {"top": {"ionisation_energy": 6.77, "electron_affinity": 1.17}, "bottom": {"ionisation_energy": 7.22, "electron_affinity": 1.62}, "gap": 5.6}}, "r²SCAN+rVV10_sites": [{"what": "Al", "depth_under_the_top_layer_A": 8.41, "coordination": 4.5, "bond_A": 1.898, "bader_charge_e": 2.51}, {"what": "Al", "depth_under_the_top_layer_A": 8.5, "distances_to_those_before_A": [3.9], "coordination": 5.7, "bond_A": 1.946, "bader_charge_e": 2.52}, {"what": "O vacancy", "depth_under_the_top_layer_A": 9.66, "distances_to_those_before_A": [2.49, 2.47]}]}, "in the bottom layer": {"search": "PET-MAD relaxed 1626 starts, of which 0 left the phase, and r²SCAN+rVV10 relaxed 5. Of PET-MAD's starts, 3 came from the forms that like dopants or hosts take. The others ended +0.00, +0.31, +0.31 and +0.34 eV from this one.", "r²SCAN+rVV10_change_in_the_bonds_far_from_them_A": 0.01, "that_change_in_each_layer_from_the_top_A": [0.0, 0.0, 0.01, 0.05, 0.18, 0.56], "solution_energy_eV_per_Al": {"r²SCAN+rVV10": 0.349, "r²SCAN": 0.271, "PBEsol": 0.295, "LDA": 0.438, "one-shot HSE06": 0.17, "methods_agree_on_the_sign": "yes"}, "change_from_the_undoped_film_in_the_top's_vacuum_over_the_bottom's_eV": {"r²SCAN+rVV10": -0.2, "r²SCAN": -0.21, "PBEsol": -0.19, "LDA": -0.19}, "the_film's_own_edges_eV": {"r²SCAN+rVV10": {"top": {"ionisation_energy": 6.2, "electron_affinity": 1.69}, "bottom": {"ionisation_energy": 6.77, "electron_affinity": 2.26}, "gap": 4.51}, "one-shot HSE06": {"top": {"ionisation_energy": 6.95, "electron_affinity": 1.23}, "bottom": {"ionisation_energy": 7.52, "electron_affinity": 1.8}, "gap": 5.72}}, "r²SCAN+rVV10_sites": [{"what": "Al", "depth_under_the_top_layer_A": 14.34, "coordination": 4.8, "bond_A": 1.855, "bader_charge_e": 2.5}, {"what": "Al", "depth_under_the_top_layer_A": 14.23, "distances_to_those_before_A": [3.41], "coordination": 4.8, "bond_A": 1.87, "bader_charge_e": 2.51}, {"what": "O vacancy", "depth_under_the_top_layer_A": 16.12, "distances_to_those_before_A": [2.7, 2.39]}]}}, "r²SCAN+rVV10_structure_with_the_dopants_in_the_bottom_layer": {"cell_A": [[7.108, 0.0, 0.0], [7.075, 12.638, 0.0], [0.0, 0.0, 32.9]], "fractional_positions": {"H": "0.6351 0.3086 0.7872; 0.6352 0.8085 0.7872; 0.9751 0.1259 0.2363; 0.3399 0.9334 0.2128", "O": "0.5881 0.2858 0.7639; 0.5880 0.7857 0.7639; 0.0788 0.1389 0.7529; 0.0785 0.6389 0.7529; 0.6522 0.5861 0.7461; 0.6524 0.0861 0.7461; 0.1341 0.8241 0.7446; 0.1342 0.3241 0.7446; 0.4850 0.4756 0.7320; 0.4852 0.9755 0.7320; 0.0119 0.9990 0.7075; 0.0118 0.4991 0.7075; 0.4743 0.2468 0.6974; 0.4741 0.7468 0.6974; 0.8487 0.2914 0.6962; 0.8484 0.7914 0.6962; 0.2729 0.1311 0.6726; 0.2723 0.6312 0.6726; 0.7395 0.4812 0.6631; 0.7402 0.9809 0.6630; 0.3316 0.9276 0.6599; 0.3315 0.4277 0.6598; 0.8153 0.1528 0.6558; 0.8149 0.6528 0.6558; 0.1447 0.3250 0.6408; 0.1446 0.8250 0.6408; 0.6725 0.3379 0.6183; 0.6720 0.8378 0.6182; 0.1375 0.0858 0.6088; 0.1367 0.5861 0.6087; 0.5184 0.1313 0.6063; 0.5168 0.6318 0.6063; 0.9245 0.4730 0.5827; 0.9270 0.9730 0.5825; 0.3928 0.3274 0.5750; 0.3923 0.8277 0.5748; 0.9935 0.2685 0.5712; 0.9920 0.7694 0.5711; 0.4757 0.9953 0.5660; 0.4747 0.4958 0.5659; 0.8033 0.6670 0.5519; 0.8052 0.1664 0.5515; 0.3350 0.1790 0.5290; 0.3325 0.6804 0.5290; 0.7964 0.9260 0.5187; 0.7966 0.4257 0.5187; 0.1690 0.4766 0.5175; 0.1736 0.9754 0.5166; 0.5806 0.3134 0.4945; 0.5819 0.8133 0.4936; 0.0526 0.1704 0.4857; 0.0485 0.6718 0.4855; 0.6537 0.6105 0.4821; 0.6569 0.1090 0.4815; 0.1359 0.3374 0.4771; 0.1342 0.8381 0.4762; 0.4619 0.5103 0.4647; 0.4673 0.0084 0.4627; 0.9912 0.5239 0.4399; 0.9985 0.0216 0.4386; 0.4590 0.2675 0.4301; 0.8156 0.3194 0.4288; 0.4535 0.7677 0.4288; 0.8230 0.8191 0.4278; 0.2467 0.1519 0.4052; 0.2362 0.6590 0.4048; 0.6960 0.5201 0.3976; 0.3180 0.4578 0.3957; 0.7179 0.0106 0.3952; 0.3295 0.9493 0.3917; 0.8005 0.1788 0.3869; 0.7943 0.6784 0.3867; 0.1006 0.3554 0.3860; 0.1143 0.8543 0.3719; 0.6518 0.3662 0.3499; 0.6624 0.8580 0.3445; 0.4644 0.1736 0.3397; 0.1327 0.1095 0.3393; 0.1017 0.6264 0.3371; 0.4657 0.6672 0.3349; 0.2512 0.4010 0.3258; 0.8513 0.5052 0.3195; 0.8765 0.0211 0.3157; 0.3300 0.8741 0.3103; 0.9829 0.2879 0.3074; 0.4551 0.5105 0.2992; 0.4704 0.0296 0.2947; 0.9336 0.8225 0.2783; 0.6416 0.2666 0.2780; 0.7464 0.7018 0.2745; 0.2949 0.2249 0.2609; 0.0850 0.0864 0.2560; 0.7834 0.4405 0.2548; 0.1101 0.5104 0.2506; 0.3255 0.6701 0.2499; 0.7995 0.0263 0.2390; 0.3646 0.8865 0.2353", "Hf": "0.3229 0.1544 0.7302; 0.3228 0.6543 0.7302; 0.3278 0.8913 0.7230; 0.3277 0.3914 0.7230; 0.8147 0.1644 0.7227; 0.8146 0.6643 0.7227; 0.8133 0.4297 0.7214; 0.8134 0.9297 0.7213; 0.0071 0.9935 0.6392; 0.0066 0.4936 0.6392; 0.9911 0.2381 0.6379; 0.9906 0.7383 0.6379; 0.4860 0.2633 0.6341; 0.4859 0.7632 0.6340; 0.4721 0.0089 0.6302; 0.4717 0.5092 0.6302; 0.6671 0.3338 0.5506; 0.6665 0.8334 0.5504; 0.6559 0.0778 0.5472; 0.6553 0.5774 0.5469; 0.1439 0.1069 0.5447; 0.1420 0.6080 0.5447; 0.1322 0.3505 0.5415; 0.1327 0.8507 0.5412; 0.3272 0.6750 0.4616; 0.3271 0.1762 0.4614; 0.3132 0.4217 0.4589; 0.3192 0.9196 0.4579; 0.8062 0.9501 0.4553; 0.8056 0.4486 0.4545; 0.7922 0.1928 0.4525; 0.7908 0.6902 0.4518; 0.9681 0.7652 0.3723; 0.9994 0.0196 0.3716; 0.9921 0.5122 0.3710; 0.9755 0.2617 0.3710; 0.4539 0.2999 0.3682; 0.4591 0.7896 0.3652; 0.4494 0.5365 0.3622; 0.4615 0.0354 0.3614; 0.6004 0.8640 0.2810; 0.6125 0.1384 0.2794; 0.6122 0.5984 0.2774; 0.0953 0.3900 0.2773; 0.1164 0.6327 0.2751; 0.0582 0.9248 0.2695", "Al": "0.6869 0.3724 0.2919; 0.1812 0.1513 0.2883"}}, "notes_on_the_results": {"doubts": ["With the host's own atoms put back, the film with the dopants in the top layer relaxes in PET-MAD to 0.58 eV over the undoped film, so its values probably include a lasting rearrangement of the host or its protons.", "With the host's own atoms put back, the film with the dopants in the bottom layer relaxes in PET-MAD to 0.79 eV over the undoped film, so its values probably include a lasting rearrangement of the host or its protons."]}, "run_times": ["a crystal's r²SCAN+rVV10 relaxation in VASP, with steps from PET-MAD, 2 runs (10 to 12 atoms): 385 to 430 s each on 8 vCPUs (AMD EPYC).", "a search of the faces with the learned potential PET-MAD, 4 runs (72 to 150 atoms): 297 to 1,455 s each on 16 vCPUs (AMD EPYC, Intel Xeon).", "a film's r²SCAN+rVV10 relaxation in VASP, with steps from PET-MAD, 23 runs (149 to 150 atoms): 972 to 3,153 s each on 32 vCPUs (AMD EPYC, Intel Xeon).", "a search of the dopants' sites with the learned potential PET-MAD, 16 runs (149 atoms): 531 to 2,107 s each on 32 vCPUs (AMD EPYC, Intel Xeon).", "a search of the dopants' sites with the learned potential PET-MAD, 11 runs (149 atoms): 24 to 417 s each on 8 vCPUs (AMD EPYC, Intel Xeon).", "a film's single points in VASP, in r²SCAN+rVV10, r²SCAN, PBEsol and the LDA, with Bader's charges by critic2, 4 runs (149 to 150 atoms): 3,103 to 6,748 s each on 32 vCPUs (AMD EPYC, Intel Xeon).", "a film's one-shot HSE06 single point in VASP, after one in r²SCAN+rVV10, 4 runs (149 to 150 atoms): 2,748 to 7,142 s each on 32 vCPUs (AMD EPYC, Intel Xeon).", "a crystal's single points in VASP, in r²SCAN+rVV10, r²SCAN, PBEsol and the LDA, with Bader's charges by critic2, 2 runs (10 to 24 atoms): 283 to 483 s each on 8 vCPUs (AMD EPYC).", "a crystal's one-shot HSE06 single point in VASP, after one in r²SCAN+rVV10 (24 atoms): 348 s on 16 vCPUs (AMD EPYC).", "a crystal's one-shot HSE06 single point in VASP, after one in r²SCAN+rVV10, 2 runs (10 to 12 atoms): 135 to 153 s each on 8 vCPUs (AMD EPYC).", "a crystal's r²SCAN+rVV10 relaxation in VASP, with steps from PET-MAD (12 atoms): 473 s on 16 vCPUs (AMD EPYC).", "a crystal's single points in VASP, in r²SCAN+rVV10, r²SCAN, PBEsol and the LDA, with Bader's charges by critic2 (12 atoms): 176 s on 16 vCPUs (AMD EPYC)."]}